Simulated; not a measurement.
{"formula": "LaAu9Bi2", "space_group": "R-3m", "property": "optical response and colour of a metal", "method": {"name": "r²SCAN", "program": "dft", "known_error": "In our tests on 21 metals, its reflectance near 633 nm missed the measured one by 4 percentage points in the median, but by 19 to 28 in copper, TiN and AuAl₂, and in an earlier test by 38 in VN."}, "notes": ["The spectrum is that of independent particles, without local fields or spin–orbit coupling. The free electrons' damping isn't calculated, but taken as 0.1 eV. The transitions between bands are smeared by 0.1 eV, and their lifetimes, which would smooth peaks and dips, are left out.", "A reflectance is a flat surface's at normal incidence, and the colour is that of its mirror reflection in daylight. They and ε are means over polarisations. The film is free-standing and has that mean ε, and the sunlight is AM1.5G. The sphere is far smaller than the wavelength, and a value for a range is a mean over photon energy. The dip is the lowest clear local minimum from 390 to 750 nm, and its place is only rough.", "r²SCAN puts the filled d bands of Au too high, so any transitions from them begin too low, in a true metal by some tenths of an eV. r²SCAN misplaces the f levels of La, so the transitions from or to them are unreliable.", "The lowest plasmon is taken as the first energy at which ε₁ rises through zero with an ε₂ under 2, or under 5 if that zero is sharp. The strongest peak of energy loss can lie far higher. Over 8 eV ε₁ often grazes zero, so the plasmon can be many eV wide, and another zero could have counted. Its energy hasn't been tested against measurement."], "values": {"unscreened_plasma_energy_of_free_electrons_eV": 3.16, "least_unscreened_plasma_energy_over_polarisations_eV": 2.84, "polarisation_of_plasmon_and_onset": "across c", "lowest_plasmon_eV": 11.01, "interband_onset_eV": null, "reflectance_percent": {"450 nm": 55, "550 nm": 53, "633 nm": 54, "650 nm": 54}, "permittivity_at_633_nm": {"ε1": 0.82, "ε2": 21}, "dip_in_reflectance": {"wavelength_nm": 520, "reflectance_percent": 50}, "interband_ε2": {"0.5 eV": 61, "0.75 eV": 42, "1 eV": 47, "1.25 eV": 30, "1.5 eV": 27, "2 eV": 21, "3 eV": 16, "5 eV": 6.5}, "colour_CIELAB": {"L*": 78, "a*": 3, "b*": -1, "C*": 3}, "sunlight_absorbed_by_an_opaque_piece_percent": 41, "daylight_through_a_10_nm_film_percent": 23, "width_of_hyperbolic_range_eV": 0.0, "absorption_of_a_small_sphere_in_water_um2_per_um3": {"400 to 700 nm": 14, "700 to 1350 nm": 4.9}, "mean_interband_ε2_from_800_to_2500_nm": 39}, "structure": {"cell": {"a": 5.618, "c": 28.07}, "sites": [["La", "3a", 0, 0, 0], ["Au", "3b", 0, 0, 0.5], ["Au", "6c", 0, 0, 0.333], ["Au", "18h", 0.1657, 0.8343, 0.2505], ["Bi", "6c", 0, 0, 0.1449]], "relaxed_in": "r²SCAN", "starting_structure": "a calculated one from the Alexandria database"}, "ground_state": {"method": "r²SCAN", "program": "dft", "energy_above_hull_meV_per_atom": 36, "magnetic_order": "none"}, "notes_on_the_results": {"notes": ["The free electrons' plasma energy is 3.16 eV (3.3 across c and 2.8 along c). The plasmon is given for light polarised across c, where the crystal conducts best. That polarisation's ε₁ first rises through zero at 0.80 eV, but with an ε₂ of 35 that is too damped to count as a plasmon. The lowest zero that is sharp, or has little loss, is the plasmon at 11.01 eV.", "For light polarised across c, the ε₂ of the transitions between bands is already over 1 at 0.3 eV, the lowest energy that is looked at, so no onset is given. A clear window, in which it stays under 1 just above the plasmon, is looked for only where the plasmon lies under 5 eV.", "At 633 nm, by axis, ε is 2.7 + 21i across c and −2.9 + 21i along c. Depending on the polarisation, it reflects 52% across c and 57% along c, a contrast of 5 points.", "The absorption of a small sphere of it in water has no strong, clear peak between 0.5 and 5 eV, but rises to 81 μm² per μm³ by 5 eV. The sphere's plasmon needs ε₁ near −3.5 and a small ε₂.", "From 2.25 eV to 2.74 eV, ε₁ is negative for one polarisation and positive for another, and that is the widest of several such stretches. But to count as hyperbolic it has to be larger in size than ε₂ in both, and no such range is 0.05 eV wide. Within that stretch it comes nearest at 2.38 eV, where ε is 3.2 + 16i across c and −3.6 + 19i along c."]}, "run_times": {"this_property": ["r²SCAN single point with independent-particle optics (12 atoms, 256 k-points, 194 bands, k·p interpolation between the k-points): 2.8 min on 4 vCPUs (Intel Xeon)."]}}